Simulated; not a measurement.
{"material": "amorphous Al₅₈Si₃₀Ba₆Y₆ oxide", "family": "amorphous high-κ oxides", "design": {"base": "Al", "second": "Si", "second_percent": 30, "third": "Y", "third_percent": 6, "fourth": "Ba", "fourth_percent": 6, "nitrogen": 0}, "nominal_atomic_percent": {"Al": 22.14, "Ba": 2.29, "O": 61.83, "Si": 11.45, "Y": 2.29}, "method": "One cell of this glass, which learned potentials quenched from the melt and DFT then relaxed. One cell's values scatter about the glass's. Springs kept the hot anions from pairing. So fast a quench leaves more disorder than a real glass has, and the composition may really crystallise or unmix. VASP then calculated the cells in r²SCAN+rVV10 at one k-point, without spin. A cell counts as relaxed if no force is over 0.15 eV/Å. A learned potential proposes how the ions follow a strain or a field, and directions in which it slides are pinned. That can leave one cell's modulus a fifth too high. The moduli are Voigt's averages, an upper bound. Neighbours are counted within 1.32 times the cation's usual distance to its three nearest anions, and their means are over the cations. The mean bond length averages each kind of bond's median. The formation energy is from the elements' crystals and molecules, whose runs had their own cutoff and k-meshes, with no correction. The electrons' responses are plain r²SCAN's. The spectrum is of independent electrons on a finer mesh, with the empty bands raised by HSE06's shift. Tauc's line is fitted where α is 30,000 to 200,000 per cm, and no gap is given where it ends well below the cells' lowest transitions. The index is at 633 nm, from ε∞ in a finite field, with that spectrum's dispersion.", "check_against_measurements": {"summary": "Against measurements on dense films and bulk glasses of oxides and oxynitrides, this method's mean error, and its root-mean-square error in a change, were: density 1% low and 5% (45 cases); Young's modulus 18% low and 21% (29 cases); index 1% high and 3% (34 cases); dielectric constant κ 3% low and 37% (76 cases); Tauc gap 13% low and 23% (31 cases, and 1 with no value). Over amorphous materials of all sorts, they were 1% high and 2% for 50 bond lengths, and 1% high and 13% for 53 coordination numbers. No formation energy or thermal conductivity was compared.", "properties": {"density": {"bar": "met", "least_change_taken_as_resolved": "12%"}, "Young's modulus": {"bar": "missed, with an error in a change of 21% (23% among films), against a bar of 11% and 64% for predicting no change", "least_change_taken_as_resolved": "26%"}, "refractive index": {"bar": "missed, with an error in a change of 4.1% among films, against a bar of 3.5% and 19% for predicting no change", "least_change_taken_as_resolved": "7%"}, "dielectric constant κ": {"bar": "missed, with an error in a change of 37% (45% among films), against a bar of 15% and 90% for predicting no change", "least_change_taken_as_resolved": "57%"}, "Tauc gap": {"bar": "missed, with an error in a change of 23%, against a bar of 9% and 39% for predicting no change", "least_change_taken_as_resolved": "26%"}, "mean bond length": {"bar": "missed, with an error in a change of 2.7% among films, against a bar of 2% and 22% for predicting no change", "least_change_taken_as_resolved": "4%"}, "mean coordination number": {"bar": "missed, with an error in a change of 13% (15% among films), against a bar of 10% and 69% for predicting no change", "least_change_taken_as_resolved": "17%"}}}, "atoms_in_the_cell": {"Al": 22, "Ba": 3, "O": 61, "Si": 11, "Y": 2}, "density_g_per_cm3": 3.305, "youngs_modulus_gpa": 110.829, "mean_coordination": 4.711, "mean_bond_length_angstrom": 1.936, "formation_energy_ev_per_atom": -3.216, "bulk_modulus_gpa": 83.209, "shear_modulus_gpa": 43.36, "failures": [], "structure_from_the_learned_potential": {"cubic_cell_side_angstrom": 10.755, "positions_angstrom": {"Al": [[10.62, 2.777, 6.515], [8.407, 7.706, 8.222], [4.808, 10.684, 4.546], [5.56, 5.951, 2.971], [1.939, 4.648, 6.811], [8.819, 6.332, 4.232], [8.214, 2.465, 0.705], [3.192, 0.68, 8.817], [5.401, 3.861, 0.347], [10.371, 9.202, 2.838], [4.416, 8.884, 1.91], [3.092, 5.388, 4.218], [3.74, 3.262, 2.238], [2.166, 4.418, 10.057], [1.774, 2.265, 3.633], [3.689, 0.933, 0.996], [7.277, 4.511, 9.278], [1.117, 7.53, 5.347], [2.718, 1.47, 6.157], [7.463, 7.887, 2.508], [1.98, 10.121, 3.544], [6.655, 6.959, 10.409]], "Ba": [[6.894, 0.099, 9.608], [5.282, 6.866, 6.802], [6.748, 2.65, 5.597]], "O": [[8.973, 3.666, 1.605], [9.476, 1.727, 10.411], [4.65, 2.371, 0.909], [2.524, 4.058, 1.209], [2.887, 1.581, 2.416], [6.039, 3.91, 8.033], [7.917, 7.491, 0.799], [9.165, 7.868, 3.205], [10.537, 2.103, 8.09], [9.629, 9.524, 1.131], [5.712, 8.319, 9.985], [10.109, 10.642, 3.802], [3.412, 7.737, 8.747], [10.614, 4.551, 6.626], [6.18, 5.337, 10.599], [1.64, 2.912, 6.171], [8.185, 5.826, 6.033], [2.079, 5.99, 5.55], [6.901, 3.048, 10.429], [3.751, 4.459, 6.964], [10.287, 6.812, 5.318], [1.103, 8.639, 4.014], [2.158, 0.26, 7.392], [6.972, 9.525, 2.669], [0.733, 3.371, 10.158], [1.147, 10.143, 2.007], [7.49, 1.068, 1.424], [2.53, 0.861, 10.427], [2.954, 3.649, 3.844], [4.737, 5.824, 4.499], [4.354, 10.209, 9.111], [7.202, 6.386, 3.446], [9.508, 1.871, 5.523], [1.409, 8.434, 6.843], [0.269, 2.821, 3.093], [10.458, 10.38, 6.502], [8.967, 4.015, 9.089], [5.909, 0.959, 3.586], [7.41, 6.394, 8.855], [9.348, 4.7, 3.93], [1.719, 5.17, 8.454], [3.98, 4.057, 9.71], [0.703, 9.685, 9.017], [2.648, 6.249, 2.756], [0.3, 5.272, 2.062], [5.621, 9.485, 5.536], [8.109, 10.369, 5.279], [3.735, 9.684, 3.435], [4.287, 1.248, 5.527], [1.844, 0.788, 4.664], [5.465, 7.483, 2.045], [5.093, 10.558, 1.34], [3.82, 2.107, 8.017], [5.135, 4.443, 2.114], [10.503, 7.347, 10.68], [7.394, 8.645, 7.174], [8.653, 8.853, 9.528], [2.008, 6.068, 0.086], [9.921, 6.872, 7.849], [6.749, 0.562, 7.198], [3.413, 8.798, 0.472]], "Si": [[6.955, 9.976, 6.344], [4.145, 8.711, 9.768], [10.101, 4.078, 2.665], [6.472, 0.218, 2.28], [4.425, 3.636, 8.176], [9.267, 8.264, 0.169], [0.922, 9.88, 7.424], [9.707, 5.893, 6.563], [9.589, 0.256, 5.248], [10.134, 2.933, 9.411], [1.815, 5.516, 1.594]], "Y": [[0.422, 0.19, 0.142], [1.222, 7.251, 9.116]]}}, "structure_relaxed_by_dft": {"cubic_cell_side_angstrom": 10.744, "positions_angstrom": {"Al": [[10.599, 2.772, 6.494], [8.397, 7.709, 8.218], [4.802, 10.69, 4.541], [5.553, 5.94, 2.967], [1.931, 4.646, 6.809], [8.811, 6.328, 4.232], [8.194, 2.456, 0.703], [3.191, 0.683, 8.812], [5.392, 3.847, 0.342], [10.373, 9.181, 2.833], [4.404, 8.865, 1.912], [3.083, 5.386, 4.221], [3.729, 3.249, 2.232], [2.174, 4.412, 10.046], [1.775, 2.255, 3.645], [3.68, 0.922, 0.998], [7.271, 4.515, 9.271], [1.11, 7.521, 5.34], [2.736, 1.485, 6.175], [7.457, 7.869, 2.507], [1.975, 10.115, 3.551], [6.648, 6.948, 10.406]], "Ba": [[6.923, 0.107, 9.552], [5.265, 6.885, 6.804], [6.769, 2.684, 5.546]], "O": [[8.929, 3.647, 1.639], [9.472, 1.734, 10.414], [4.631, 2.364, 0.896], [2.515, 4.052, 1.206], [2.886, 1.575, 2.424], [6.041, 3.91, 8.017], [7.912, 7.475, 0.803], [9.16, 7.851, 3.204], [10.45, 2.092, 8.064], [9.618, 9.511, 1.148], [5.72, 8.313, 9.97], [10.12, 10.627, 3.788], [3.416, 7.733, 8.731], [10.59, 4.543, 6.633], [6.169, 5.328, 10.589], [1.635, 2.91, 6.188], [8.161, 5.836, 6.039], [2.064, 5.983, 5.549], [6.891, 3.037, 10.406], [3.746, 4.462, 6.944], [10.272, 6.802, 5.32], [1.105, 8.624, 4.005], [2.157, 0.265, 7.39], [6.959, 9.501, 2.67], [0.762, 3.335, 10.116], [1.166, 10.129, 2.0], [7.48, 1.042, 1.393], [2.522, 0.848, 10.418], [2.941, 3.65, 3.841], [4.725, 5.835, 4.492], [4.361, 10.206, 9.101], [7.197, 6.367, 3.444], [9.492, 1.866, 5.495], [1.418, 8.43, 6.825], [0.272, 2.806, 3.085], [10.441, 10.371, 6.498], [8.971, 4.044, 9.117], [5.909, 0.959, 3.572], [7.412, 6.391, 8.853], [9.348, 4.691, 3.953], [1.72, 5.172, 8.449], [3.977, 4.052, 9.691], [0.696, 9.667, 9.006], [2.624, 6.248, 2.765], [0.281, 5.254, 2.049], [5.607, 9.483, 5.529], [8.111, 10.323, 5.25], [3.732, 9.672, 3.437], [4.291, 1.273, 5.512], [1.85, 0.788, 4.68], [5.461, 7.463, 2.034], [5.079, 10.533, 1.34], [3.804, 2.109, 7.992], [5.128, 4.428, 2.116], [10.504, 7.331, 10.695], [7.38, 8.667, 7.191], [8.657, 8.845, 9.53], [2.012, 6.061, 0.087], [9.912, 6.879, 7.847], [6.755, 0.597, 7.148], [3.409, 8.78, 0.469]], "Si": [[6.95, 9.977, 6.322], [4.153, 8.706, 9.758], [10.081, 4.062, 2.677], [6.464, 0.204, 2.266], [4.426, 3.636, 8.153], [9.263, 8.251, 0.183], [0.924, 9.873, 7.412], [9.687, 5.889, 6.57], [9.581, 0.249, 5.23], [10.123, 2.932, 9.401], [1.803, 5.51, 1.593]], "Y": [[0.423, 0.186, 0.146], [1.23, 7.251, 9.119]]}}, "run_times": ["melt and quench on the learned potential PET-MAD-S 1.6 (with VASP's single points, to correct its pressure), 6 runs (99 to 102 atoms): 4,195 to 5,971 s each on 4 vCPUs (AMD EPYC).", "r²SCAN+rVV10 relaxation in VASP, 6 runs (99 to 102 atoms): 371 to 1,051 s each on 16 vCPUs (AMD EPYC, Intel Xeon).", "r²SCAN response to a field in VASP, 4 runs (99 to 102 atoms): 888 to 1,588 s each on 16 vCPUs (AMD EPYC, Intel Xeon).", "r²SCAN+rVV10 force constants in VASP, 4 runs (99 to 102 atoms): 439 to 695 s each on 16 vCPUs (AMD EPYC, Intel Xeon).", "r²SCAN+rVV10 elastic constants in VASP, 6 runs (99 to 102 atoms): 582 to 1,337 s each on 16 vCPUs (AMD EPYC, Intel Xeon).", "HSE06 levels in VASP, 4 runs (99 to 102 atoms): 131 to 229 s each on 16 vCPUs (AMD EPYC, Intel Xeon).", "r²SCAN optical spectrum in VASP, 4 runs (99 to 102 atoms): 424 to 743 s each on 16 vCPUs (AMD EPYC, Intel Xeon)."]}